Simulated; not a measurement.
{"material": "amorphous Sb₁₀Si₇Te₈₃", "family": "chalcogenide glasses", "design": {"Ge": 0, "As": 0, "Sb": 10, "Si": 7, "Ga": 0, "chalcogens": {"Te": 100}}, "nominal_atomic_percent": {"Sb": 10, "Si": 7, "Te": 83.0}, "method": "One small cell of this glass, which a learned potential quenched from the melt. r²SCAN-D3 in the DFT code relaxed the atoms without spin, in a cell whose volume the potential had set, and HSE06 was run on the result. A gap lies between a cell's highest filled and lowest empty levels at Γ. The gap without tail states leaves about four orbitals per hundred atoms out of each band. The formation energy is from the elements' crystals, with no correction. The quench is many orders of magnitude faster than any real melt's, and the glass has no hydrogen or pores, so a deposited film may be denser or lighter. This composition may crystallise or unmix when it is really melted. In tests r²SCAN-D3 lowered the potential's resting cells by 20 to 75 meV/atom, so the potential's structures are approximate. No glass with Sb and without Ge was compared with measurements. In such selenides this potential has given Sb four Se at 2.72 Å, where measured Ge–Ga–Sb–Se glasses have three at 2.58 Å, so this network may be its artefact.", "check_against_measurements": "None of these values has been checked against measurements.", "atoms_in_the_cell": {"Sb": 8, "Si": 5, "Te": 66}, "shows_crystalline_order": false, "formation_energy_ev_per_atom": 0.072, "r2scan_gap_ev": 0.186, "r2scan_gap_without_tail_states_ev": 0.909, "hse06_gap_ev": 0.288, "hse06_gap_without_tail_states_ev": 1.205, "relaxation": {"converged": true, "steps": 25, "energy_change_ev": -3.259, "largest_force_left_ev_per_angstrom": 0.057}, "structure_from_the_learned_potential": {"cubic_cell_side_angstrom": 14.106, "positions_angstrom": {"Sb": [[12.243, 9.343, 11.81], [12.738, 2.739, 1.96], [2.227, 3.984, 3.627], [7.007, 7.878, 8.732], [4.999, 3.922, 9.316], [1.064, 8.232, 7.299], [8.661, 13.251, 12.216], [3.866, 10.396, 1.916]], "Si": [[5.413, 11.549, 7.604], [0.651, 6.368, 12.536], [1.492, 4.722, 9.233], [11.566, 13.4, 0.486], [6.983, 10.616, 4.29]], "Te": [[4.6, 9.461, 8.739], [8.645, 12.434, 3.679], [8.349, 3.996, 2.545], [3.386, 6.231, 9.938], [4.616, 2.399, 11.794], [7.688, 3.655, 12.452], [1.808, 8.797, 3.154], [4.116, 13.447, 8.612], [5.822, 3.778, 1.37], [1.946, 3.745, 0.802], [7.477, 0.984, 14.036], [3.661, 13.862, 0.864], [6.401, 11.561, 11.759], [1.752, 13.888, 3.964], [13.496, 6.494, 3.674], [8.593, 10.335, 10.2], [7.949, 11.987, 7.674], [0.417, 4.045, 11.413], [7.651, 2.388, 4.897], [8.299, 9.328, 6.042], [10.96, 0.631, 2.537], [3.052, 7.645, 5.329], [6.022, 5.781, 6.831], [8.11, 0.567, 9.072], [0.726, 1.066, 0.681], [1.036, 11.215, 6.937], [2.716, 2.909, 8.009], [11.37, 2.6, 7.614], [9.9, 8.295, 2.211], [10.892, 12.28, 5.595], [1.961, 11.624, 9.493], [13.203, 2.56, 5.418], [9.278, 3.283, 10.204], [8.444, 4.344, 6.741], [12.662, 8.369, 5.662], [10.128, 6.828, 8.287], [3.755, 1.648, 4.169], [8.632, 8.371, 12.562], [6.072, 1.196, 7.267], [13.904, 5.584, 7.637], [11.898, 12.639, 8.934], [13.039, 12.062, 11.419], [12.713, 6.446, 14.051], [11.199, 9.519, 8.697], [12.573, 10.765, 4.075], [0.596, 8.281, 10.866], [8.994, 6.988, 4.477], [4.618, 5.46, 3.259], [11.512, 3.511, 13.629], [0.47, 0.227, 6.388], [2.746, 6.639, 13.967], [11.333, 4.737, 3.99], [4.828, 11.635, 5.14], [8.934, 6.312, 0.523], [6.288, 9.047, 2.414], [10.795, 5.676, 10.699], [6.547, 6.901, 11.405], [3.259, 12.657, 12.494], [13.097, 1.194, 9.259], [9.886, 11.549, 0.058], [3.462, 9.412, 13.372], [13.847, 12.304, 0.793], [13.23, 9.288, 0.461], [2.261, 1.006, 11.356], [11.614, 0.834, 12.541], [6.382, 13.116, 1.666]]}}, "structure_relaxed_by_dft": {"cubic_cell_side_angstrom": 14.106, "positions_angstrom": {"Sb": [[12.212, 9.458, 11.879], [12.808, 2.86, 1.903], [2.621, 3.667, 3.53], [7.186, 8.137, 8.792], [4.922, 3.488, 9.353], [1.232, 7.892, 7.556], [8.482, 13.517, 12.134], [3.807, 10.122, 2.051]], "Si": [[5.546, 11.605, 7.523], [0.761, 6.413, 12.577], [1.493, 4.752, 9.278], [11.382, 13.578, 0.572], [7.094, 10.361, 4.27]], "Te": [[4.649, 9.679, 8.863], [8.725, 12.274, 3.647], [8.401, 3.74, 2.101], [3.201, 6.558, 9.496], [4.785, 1.885, 11.686], [7.342, 3.53, 12.243], [1.75, 8.439, 3.169], [4.17, 13.515, 8.447], [6.045, 4.976, 1.075], [2.675, 3.404, 0.731], [7.27, 0.953, 0.053], [3.703, 13.704, 1.094], [6.267, 11.806, 11.484], [1.698, 13.91, 4.138], [13.251, 6.281, 3.711], [8.471, 10.577, 10.245], [8.06, 11.784, 7.585], [0.522, 4.11, 11.512], [7.466, 2.702, 4.418], [8.53, 8.937, 5.811], [10.794, 0.968, 2.509], [3.119, 7.625, 5.433], [5.918, 5.88, 7.259], [8.294, 0.899, 9.166], [0.735, 1.325, 0.645], [0.748, 11.234, 7.191], [2.489, 2.745, 8.144], [10.835, 1.595, 6.908], [10.291, 8.204, 2.155], [11.001, 12.091, 5.264], [2.256, 11.555, 9.519], [13.033, 2.446, 5.37], [9.181, 3.44, 10.163], [8.171, 4.451, 6.572], [12.699, 8.191, 5.787], [10.228, 7.083, 8.611], [4.042, 1.293, 4.241], [7.647, 8.975, 12.889], [6.155, 1.502, 7.519], [13.896, 5.485, 7.598], [11.553, 12.815, 9.347], [13.267, 12.09, 11.405], [13.062, 6.527, 0.194], [11.605, 9.512, 8.587], [13.029, 10.536, 4.255], [0.544, 8.352, 10.973], [8.806, 6.716, 4.051], [4.716, 5.546, 3.431], [11.378, 3.499, 13.615], [0.534, 13.989, 6.608], [3.022, 6.536, 13.776], [11.317, 4.705, 4.866], [4.989, 11.521, 5.078], [9.482, 7.097, 13.901], [6.288, 8.784, 2.477], [10.956, 5.992, 10.962], [6.565, 6.995, 11.321], [2.986, 12.674, 12.682], [12.366, 1.408, 9.171], [9.801, 11.748, 13.953], [3.525, 9.303, 13.485], [13.521, 12.469, 1.24], [13.181, 9.487, 0.558], [2.192, 0.77, 11.12], [11.508, 0.939, 12.567], [6.272, 12.712, 1.333]]}}, "run_times": ["a learned potential's quench at 0.5 K/ps in LAMMPS, 4 melts to a run, 4 runs (400 atoms): 3,773 to 4,856 s each on 4 vCPUs (AMD EPYC, Intel Xeon).", "a learned potential's quench of 6 small cells in LAMMPS (81 atoms): 217 s on 4 vCPUs (AMD EPYC).", "r²SCAN-D3 relaxation, 6 runs (79 to 81 atoms): 189 to 1,057 s each on 16 vCPUs (AMD EPYC, Intel Xeon).", "r²SCAN-D3 single point, 6 runs (79 to 81 atoms): 9 to 27 s each on 16 vCPUs (AMD EPYC, Intel Xeon).", "HSE06 single point, 6 runs (79 to 81 atoms): 24 to 91 s each on 16 vCPUs (AMD EPYC, Intel Xeon)."]}